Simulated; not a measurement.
{"formula": "BaAtF", "space_group": "P4/nmm", "property": "refractive index and optical absorption", "method": {"name": "r²SCAN with spin–orbit coupling, by independent particles, with the shift that would give HSE06's gap without the coupling, and without excitons, local fields or phonons", "program": "dft", "known_error": "In our tests it missed 15 measured gaps of compounds of Tl, Pb or Bi by 0.4 eV on average, mostly too low, and eight refractive indices were 4% too high."}, "notes": ["Each transition is smeared by 0.1 eV, which limits how well an onset is placed.", "The onsets rest on HSE06's gap, which is too narrow in such halides, and leave out excitons, which lower a real edge and so take back part of that error. In our tests on five, that gap lay from 1.5 eV under the measured edge of absorption to 0.3 above it.", "The remaining notes are on the crystal's structure and ground state.", "Nearly all the compounds of At from which the hull is built are copies of like elements' compounds, so a missing competing phase is likelier than usual.", "Spin–orbit coupling, left out unless a result names it, is strong in At. In our r²SCAN tests it raised four astatides' formation energies by 0.2 eV per At atom, lowered KAtF₄'s by as much, and narrowed the astatides' gaps by up to 0.9 eV.", "The gap in r²SCAN+rVV10 is typically 20 to 30% too narrow, by our tests.", "With spin–orbit coupling a gap in r²SCAN+rVV10 is usually too narrow, so it needn't be nearer the real one than the gap without."], "values": {"refractive_index_at_long_wavelengths": 2.03, "electronic_permittivity": 4.11, "refractive_index_at_589_nm": 2.1, "refractive_index_at_589_nm_by_polarisation": {"across c": 2.11, "along c": 2.08}, "birefringence_at_long_wavelengths": 0.026, "birefringence_at_589_nm": 0.029, "abbe_number": 19, "onset_of_direct_absorption_at_1_per_μm_eV": 4.01, "onset_above_band_gap_eV": 0.3, "onset_of_direct_absorption_at_10_per_μm_eV": 4.69, "direct_absorption_at_589_nm_per_μm": 0, "efficiency_of_an_ideal_solar_cell_0.5_μm_thick_by_direct_absorption_percent": 0.1}, "structure": {"origin_choice": 2, "cell": {"a": 4.683, "c": 8.255}, "sites": [["Ba", "2c", 0.25, 0.25, 0.159], ["At", "2c", 0.25, 0.25, 0.6537], ["F", "2a", 0.75, 0.25, 0]], "relaxed_in": "r²SCAN+rVV10", "starting_structure": "a guess, made by putting other elements into another crystal's structure, with its cell estimated from like compounds, by learned potentials and a fit to DFT's volumes"}, "ground_state": {"method": "r²SCAN+rVV10", "program": "dft", "energy_above_hull_meV_per_atom": 0, "magnetic_order": "none"}, "notes_on_the_results": {"notes": ["Every transition is moved up by 0.44 eV, which without the coupling would make the least direct gap 4.58 eV, as in HSE06. The coupling narrows r²SCAN's least direct gap by 0.87 eV, to 3.27 eV, which the shift makes 3.71 eV. It narrows r²SCAN's band gap by 0.87 eV, and the same change turns the 4.58 eV in HSE06 into 3.71 eV.", "Some polarisation reaches 1 per μm at 3.97 eV, and at 4.22 eV all of them do, a spread of 0.25 eV. By axis, it is first reached at 3.97 eV across c and 4.22 eV along c.", "Up to 11 eV, the mean ε₂, smoothed by 0.1 eV, has peaks of 7.2 at 5.4 eV and 3.6 at 8.5 eV.", "Without the coupling, by the same functional and shift, absorption would reach 1 per μm at 4.82 eV, which is 0.24 eV above its band gap of 4.58 eV; the spread between polarisations would be 0.28 eV; the index at 589 nm would be 2.06; the Abbe number would be 23.5; a film's efficiency would be 0.0%."]}, "run_times": {"this_property": ["r²SCAN single point, 2 runs (6 atoms): 8 s (75 k-points) and 15 s (192 k-points) on 4 vCPUs (Intel Xeon).", "r²SCAN single point with band energies, 2 runs (6 atoms, 75 k-points): 9 s (bands at 3 k-points) and 16 s (bands at 58 k-points) on 4 vCPUs (Intel Xeon).", "HSE06 single point with band energies (6 atoms, 32 k-points, bands at 2 k-points): 12 s on 16 vCPUs (Intel Xeon).", "r²SCAN+SOC single point with band energies (6 atoms, 75 k-points, with a search for the band edges over many further k-points): 43 s on 16 vCPUs (Intel Xeon).", "r²SCAN+SOC single point with independent-particle optics (6 atoms, 108 k-points, 13,500-point k-mesh for the optics, 86 empty bands): 41 min on 32 vCPUs (Intel Xeon).", "r²SCAN single point with independent-particle optics (6 atoms, 108 k-points, 13,500-point k-mesh for the optics, 43 empty bands): 3.4 min on 16 vCPUs (Intel Xeon).", "r²SCAN single point with independent-particle optics (6 atoms, 100 k-points, 43 empty bands, k·p interpolation between the k-points): 3.4 min on 4 vCPUs (Intel Xeon).", "Together these used 23 vCPU-hours."]}}